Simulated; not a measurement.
{"formula": "Ca10Al6Ge9", "space_group": "R-3m", "property": "band gap under pressure", "method": {"name": "r²SCAN, from cells of slightly less and more volume with the shape and atoms relaxed, at 0 K", "program": "dft", "known_error": "In our tests of r²SCAN on nine mostly stiff crystals without moments, the gap's dE/d ln V was on average 1.0 eV from the measured one and its dE/dP 7 meV per GPa, though a soft crystal's error per GPa can be many times that."}, "caution": "Some of these results are doubtful; see the notes after them.", "values": {"gap_slope_with_pressure_meV_per_GPa": -1.9, "gap_slope_with_log_volume_eV": 0.1, "least_direct_gap_slope_with_log_volume_eV": -0.66, "hydrostatic_bulk_modulus_GPa": 52.6}, "structure": {"cell": {"a": 13.879, "c": 21.024}, "sites": [["Ca", "3a", 0, 0, 0], ["Ca", "3b", 0, 0, 0.5], ["Ca", "18f", 0.2917, 0, 0], ["Ca", "18g", 0.2916, 0, 0.5], ["Ca", "18h", 0.098, 0.902, 0.2464], ["Al", "18h", 0.0705, 0.9295, 0.6445], ["Al", "18h", 0.096, 0.904, 0.8733], ["Ge", "18h", 0.1065, 0.8935, 0.0978], ["Ge", "18h", 0.1082, 0.8918, 0.4038], ["Ge", "18h", 0.1344, 0.8656, 0.7558]], "relaxed_in": "r²SCAN", "starting_structure": "a calculated one from the Materials Project"}, "ground_state": {"method": "r²SCAN", "program": "dft", "energy_above_hull_meV_per_atom": 0, "band_gap_eV": 0.16, "magnetic_order": "none"}, "notes_on_the_results": {"notes": ["With 1% less and more volume (steps of 0.01 in ln V), and the shape and atoms relaxed, the pressure changes by +0.54 and −0.51 GPa, which is a bulk modulus of 52.6 GPa. Each 1% of volume changes a by 0.32% and c by 0.36%.", "The r²SCAN gap changes by −1 meV when squeezed and by +1 meV when stretched, so dE/d ln V is 0.10 eV and dE/dP is −1.9 meV per GPa.", "The least direct gap changes by +6 meV when squeezed and by −7 meV when stretched, so its dE/d ln V is −0.66 eV and its dE/dP is 12.6 meV per GPa.", "A slope of under 1 eV in the volume is within the method's error, so even its sign is unsure.", "The remaining notes are on the crystal's structure and ground state.", "In r²SCAN, a gap as narrow as this crystal's is often half the real one, or less."]}, "run_times": {"this_property": ["r²SCAN relaxation in a fixed cell, 5 runs (50 atoms, 50 k-points): from 28 s (2 steps) to 59 s (3 steps) on 16 vCPUs, summing to 3.5 min.", "r²SCAN single point with band energies, 3 runs (50 atoms, 3×3×3 k-mesh, bands at 28 k-points): 20 to 41 s each on 16 vCPUs, summing to 99 s.", "Together these used 82 vCPU-minutes."]}}